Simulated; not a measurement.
{"formula": "Ba2YScO5", "space_group": "Cmc2_1", "property": "effective masses", "method": {"name": "r²SCAN without spin–orbit coupling or phonons, as the bare bands' conductivity masses, averaged over each edge's carriers at 300 K", "program": "The DFT code and BoltzTraP2 26.3.1", "known_error": "We have no test on bands as narrow as its holes', whose masses depend strongly on the functional, and whose real carriers often hop as small polarons, while in our tests the electrons' masses of 12 semiconductors were 8% off HSE06's."}, "notes": ["A carrier's mass is the harmonic mean over directions.", "The distance to the next band is the least at one k-point, among the states within 0.1 eV of the edge.", "Coordinates of k are in the reciprocal axes of the conventional cell.", "The remaining notes are on the crystal's structure and ground state.", "The gap in r²SCAN is typically 20 to 30% too narrow, by our tests."], "structure": {"cell": {"a": 3.592, "b": 14.091, "c": 11.772}, "sites": [["Ba", "4a", 0, 0.0973, 0], ["Ba", "4a", 0, 0.1484, 0.3824], ["Y", "4a", 0, 0.2147, 0.6642], ["Sc", "4a", 0, 0.4754, 0.23], ["O", "4a", 0, 0.0504, 0.6549], ["O", "4a", 0, 0.2772, 0.0373], ["O", "4a", 0, 0.3215, 0.2793], ["O", "4a", 0, 0.375, 0.686], ["O", "4a", 0, 0.4906, 0.8917]], "relaxed_in": "r²SCAN", "starting_structure": "a calculated one from the Alexandria database"}, "values": {"electron_mass_mₑ": 0.71, "electron_masses_by_direction_mₑ": {"along a": 0.43, "along c": 0.72, "along b": 1.9}, "electron_density_of_states_mass_mₑ": 0.82, "effective_density_of_conduction_states_at_300_K_per_cm3": 1.9e+19, "conduction_bottom_at": "zone-boundary point k = (0, 1, 0)", "distance_to_the_next_conduction_band_eV": 0.62, "hole_mass_mₑ": 6.3, "hole_masses_by_direction_mₑ": {"along c": 4.6, "along a": 5.9, "along b": 11}, "hole_density_of_states_mass_mₑ": 5.9, "effective_density_of_valence_states_at_300_K_per_cm3": 3.6e+20, "valence_top_at": "Γ", "distance_to_the_next_valence_band_eV": 0.0}, "ground_state": {"method": "r²SCAN", "program": "dft", "energy_above_hull_meV_per_atom": 56, "magnetic_order": "none"}, "run_times": {"this_property": ["r²SCAN single point with band energies, 6 runs (18 atoms, 40 k-points): from 13 s (bands at 49 k-points) to 39 s (bands at 320 k-points) on 16 vCPUs (AMD EPYC), summing to 2.8 min.", "BoltzTraP2, band interpolation and Boltzmann transport (18 atoms, 10 bands, 494 irreducible k-points): 15 s on 4 vCPUs (AMD EPYC).", "Together these used 45 vCPU-minutes."]}}